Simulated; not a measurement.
{"material": "ReO₃ on AlGaN₂(10-10)", "family": "contacts to nitride semiconductors", "design": {"semiconductor": "AlGaN2", "face": "(10-10)", "contact": "ReO3"}, "name": "ReO₃ on AlGaN₂(10-10)", "semiconductor": "AlGaN2", "semiconductor_face": "(10-10)", "contact": "ReO3", "contact_structure": "relaxed from COD 1010031", "contact_space_group": "Pm-3m", "spin": "none, so any magnetic order is left out", "terminating_element": null, "segregated_element": null, "method": "Periodic cells of alternating semiconductor and contact, each with two interfaces and its own orientation of the contact, which takes the strain. The learned potential PET-MAD chose each cell's endings and arrangement. Our DFT code then relaxed all but the semiconductor's middle in r²SCAN (PAW, 480 eV). A barrier joins r²SCAN's Fermi level to the bulk's HSE06 band edges through the electrostatic potential in that middle, with spin–orbit coupling in the valence edge. It is the named face's, and the interface energy is the mean of that face's and the opposite one's. The interface energy is against the bulk semiconductor and the strained contact, whose strain energy is the learned potential's, at the chemical potentials given, which are in the middle of any range that is left free, and against the pure element for any added atoms. That with no reservoir has each cell at the potentials that favour it least, of those that the two crystals allow with the difference between the two mixed elements held as given. A relaxation has settled once its forces are under 0.12 eV/Å and the next step promises under 0.03 eV, or once they are under 0.35 eV/Å and two steps have gained under 0.03 eV.", "check_against_measurements": {"summary": "This method failed its comparison with measurements on such contacts. Against published electron barriers of 13 contacts on GaN and AlN, it was 1.16 eV off (root mean square), though studies of n-type and p-type layers differ by more than that among themselves. Within one study, the difference between two contacts was 1.00 eV off, which is worse than the 0.42 eV of predicting none. AlGaN₂, BN, most compounds and interface energies are unchecked. That comparison came before the search was made to favour stoichiometric faces, and a rerun of most of its cases was still worse than predicting none. The calculated gaps of GaN and AlN are 3.15 and 5.61 eV, against a measured 3.43 (Liu et al., MRS Proceedings) and 6.02 (Physical Review B 82, 075208, 2010). So these values are this method's, and aren't known to be a real contact's.", "properties": {}}, "notes": ["this face is nonpolar, but the ordered crystal's two sides differ, so the barrier is one side's, and is rough, as the potential's slope in the semiconductor's middle is followed in a straight line to the face", "every interface is clean and at 0 K; the search lets the outer 3 to 4 Å of each crystal mix, which for a reactive metal can take up most or all of the contact, as that may be only 11 Å thick", "the search is short and can miss the lowest arrangement, and the barriers have no image lowering or band bending", "the k-mesh is shifted to leave out the zone's centre, so states at a band's very edge aren't sampled; a negative barrier means that the Fermi level lies in the band, and its size is rough", "VASP supplied the band edges' small steps from the k-mesh to the true extrema, and the spin–orbit shift", "the two mixed elements' chemical potentials differ as the energies of formation of AlN and GaN do, or as nearly as the contact allows", "in choosing the cells, any more or less N than a stoichiometric face has was priced at whichever end of the semiconductor's range of chemical potentials favours it least", "AlGaN₂ is an ordered crystal, which stands for the alloy with equal parts"], "caution": "Some of these results are doubtful; see the notes after them.", "electron_barrier_eV": 0.66, "hole_barrier_eV": 3.52, "hse06_band_gap_eV": 4.18, "interface_energy_J_per_m2": -1.44, "interface_energy_with_no_reservoir_J_per_m2": 0.38, "values_are": "means over the cells", "cells_without_a_result": 0, "barrier_standard_error_eV": 0.27, "barrier_standard_error_is": "from the 0.27 eV by which such a contact's cells usually scatter", "chemical_potentials_against_the_elements_eV": {"Al": -2.6, "Ga": -0.65, "N": -0.65, "Re": -3.53, "O": -1.18}, "cells": [{"contact_face": "(111)", "contact_strains_percent": [2.9, -3.8], "area_angstrom2": 48.1, "formula": "Al30Ga26N50O42Re12", "electron_barrier_eV": 0.66, "hole_barrier_eV": 3.52, "interface_energy_J_per_m2": -1.44, "rough_electron_barrier_at_the_opposite_face_eV": 1.38, "k_mesh": [6, 4, 1], "largest_force_eV_per_angstrom": 0.102, "relaxation_settled": true, "thickest_mixed_layer_angstrom": 2.1, "contact_atoms": 54, "contact_atoms_over_3.6_angstrom_from_the_semiconductors": 31, "structure_from_the_learned_potential": {"lattice_angstrom": [[0.0, 5.098, 0.0], [-9.436, 0.0, 0.0], [-3.071, 0.948, 39.118]], "species": ["Re", "Re", "O", "O", "O", "O", "O", "Re", "Re", "O", "O", "O", "O", "Al", "O", "Al", "Al", "Al", "N", "O", "O", "N", "N", "Ga", "Ga", "N", "Ga", "Al", "Al", "N", "N", "Al", "N", "N", "N", "N", "Ga", "Ga", "Ga", "Al", "N", "Al", "N", "Al", "N", "Ga", "N", "Ga", "N", "Ga", "N", "Al", "N", "Al", "N", "Al", "N", "Ga", "N", "Ga", "N", "Ga", "N", "Al", "N", "Al", "N", "Al", "N", "Ga", "N", "Ga", "N", "Ga", "N", "Al", "N", "Al", "N", "Al", "N", "Ga", "N", "Ga", "N", "Ga", "N", "Al", "N", "Al", "N", "Al", "N", "Ga", "N", "Ga", "N", "Ga", "N", "Al", "Al", "Al", "N", "N", "N", "N", "N", "Ga", "N", "Ga", "Ga", "Al", "Al", "Al", "N", "N", "N", "O", "O", "Ga", "N", "Ga", "Al", "O", "O", "Al", "O", "O", "O", "Re", "Re", "O", "O", "O", "O", "O", "Re", "Re", "O", "O", "O", "O", "O", "O", "Re", "Re", "O", "O", "O", "O", "O", "O", "Re", "Re", "O", "O", "O", "O", "O", "O"], "cartesian_positions_angstrom": [[-6.349, 2.924, -16.431], [-1.567, 0.462, -16.343], [-5.653, 4.495, -15.665], [-0.788, 2.015, -15.603], [-8.031, 3.399, -15.325], [-3.188, 0.627, -15.314], [-5.569, 1.86, -15.077], [-0.214, 3.579, -14.588], [-4.762, 0.3, -14.376], [-4.143, 3.74, -13.83], [-1.499, 2.996, -13.466], [-9.242, 4.861, -13.286], [-6.038, 0.309, -13.025], [-3.119, 2.679, -12.977], [-3.507, 0.979, -12.832], [-9.416, 4.988, -11.489], [-6.262, 5.05, -11.334], [-3.207, 0.072, -11.299], [-3.162, 3.29, -11.245], [-9.404, 3.225, -11.121], [-6.299, 3.252, -11.157], [-1.531, 0.588, -10.558], [-7.878, 0.553, -10.551], [-7.847, 2.473, -10.405], [-1.584, 2.534, -10.414], [-4.767, 0.601, -10.369], [-4.707, 2.542, -10.37], [-1.558, 5.099, -8.662], [-7.869, 5.083, -8.653], [-7.856, 3.19, -8.63], [-1.569, 3.206, -8.623], [-4.73, 5.1, -8.575], [-4.726, 3.212, -8.581], [-9.433, 0.575, -7.753], [-3.127, 0.581, -7.737], [-6.318, 0.575, -7.719], [-9.434, 2.541, -7.709], [-3.138, 2.547, -7.697], [-6.296, 2.536, -7.688], [-6.297, 0.006, -5.89], [-6.293, 3.213, -5.896], [-3.139, 0.01, -5.898], [-3.144, 3.214, -5.901], [-9.435, 0.009, -5.906], [-9.436, 3.211, -5.91], [-7.864, 2.55, -4.994], [-7.864, 0.584, -4.994], [-4.718, 2.55, -4.994], [-4.718, 0.584, -4.994], [-1.573, 2.55, -4.994], [-1.573, 0.584, -4.994], [-4.718, 0.012, -3.178], [-4.718, 3.217, -3.178], [-1.573, 0.012, -3.178], [-1.573, 3.217, -3.178], [-7.864, 0.012, -3.178], [-7.864, 3.217, -3.178], [-6.291, 2.55, -2.27], [-6.291, 0.584, -2.27], [-3.145, 2.55, -2.27], [-3.145, 0.584, -2.27], [-9.436, 2.55, -2.27], [-9.436, 0.584, -2.27], [-3.145, 0.012, -0.454], [-3.145, 3.217, -0.454], [-9.436, 0.012, -0.454], [-9.436, 3.217, -0.454], [-6.291, 0.012, -0.454], [-6.291, 3.217, -0.454], [-4.718, 2.55, 0.454], [-4.718, 0.584, 0.454], [-1.573, 2.55, 0.454], [-1.573, 0.584, 0.454], [-7.864, 2.55, 0.454], [-7.864, 0.584, 0.454], [-1.573, 0.012, 2.27], [-1.573, 3.217, 2.27], [-7.864, 0.012, 2.27], [-7.864, 3.217, 2.27], [-4.718, 0.012, 2.27], [-4.718, 3.217, 2.27], [-3.145, 2.55, 3.178], [-3.145, 0.584, 3.178], [-9.436, 2.55, 3.178], [-9.436, 0.584, 3.178], [-6.291, 2.55, 3.178], [-6.291, 0.584, 3.178], [-9.436, 0.012, 4.994], [-9.436, 3.217, 4.994], [-6.291, 0.012, 4.994], [-6.291, 3.217, 4.994], [-3.145, 0.012, 4.994], [-3.145, 3.217, 4.994], [-1.575, 2.555, 5.899], [-1.575, 0.588, 5.912], [-7.864, 2.55, 5.884], [-7.86, 0.588, 5.901], [-4.716, 2.552, 5.89], [-4.718, 0.588, 5.906], [-7.85, 5.1, 7.686], [-4.716, 5.105, 7.696], [-1.58, 5.107, 7.706], [-7.869, 3.208, 7.723], [-4.714, 3.214, 7.729], [-1.58, 3.214, 7.755], [-9.426, 0.579, 8.593], [-6.281, 0.575, 8.625], [-6.291, 2.54, 8.594], [-3.157, 0.592, 8.631], [-0.002, 2.531, 8.615], [-3.154, 2.55, 8.648], [-9.369, 5.059, 10.336], [-6.273, 5.082, 10.413], [-3.201, 5.106, 10.399], [-6.309, 3.198, 10.442], [-9.402, 3.155, 10.485], [-3.204, 3.194, 10.506], [-7.856, 0.598, 11.109], [-1.538, 0.03, 11.117], [-7.851, 2.508, 11.313], [-4.742, 0.594, 11.394], [-4.762, 2.524, 11.372], [-1.582, 3.267, 11.41], [-1.598, 2.284, 12.832], [-5.023, 3.324, 13.062], [-4.477, 5.012, 13.133], [-7.71, 2.946, 13.11], [-2.825, 0.061, 13.559], [-5.615, 0.262, 14.513], [-6.64, 3.714, 14.362], [-1.897, 1.453, 14.45], [-1.033, 0.286, 15.484], [-8.049, 4.226, 15.387], [-3.403, 1.861, 15.31], [-5.851, 2.746, 15.604], [-0.902, 2.794, 15.216], [-0.145, 3.936, 16.488], [-4.914, 1.342, 16.523], [-1.712, 3.658, 17.485], [-6.462, 0.998, 17.452], [-8.691, 2.526, 17.28], [-4.011, -0.148, 17.094], [-8.888, -0.01, 17.765], [-4.153, 2.42, 17.762], [-7.973, 1.393, 18.591], [-3.243, 3.904, 18.542], [-0.058, 1.686, 19.636], [-4.788, 4.224, 19.571], [-7.2, 0.287, 19.879], [-2.487, 2.841, 19.872], [-7.045, 2.829, 19.334], [-2.409, 0.309, 19.275], [-6.294, 3.943, 20.676], [-1.632, 1.348, 20.641], [-7.863, 3.65, 21.704], [-3.134, 1.112, 21.724], [-5.447, 2.47, 21.437], [-0.8, -0.16, 21.374], [-5.521, -0.06, 21.961], [-0.861, 2.404, 21.996]]}, "structure_relaxed_in_r2scan": {"lattice_angstrom": [[0.0, 5.098, 0.0], [-9.436, 0.0, 0.0], [-3.092, 0.883, 39.236]], "species": ["Re", "Re", "O", "O", "O", "O", "O", "Re", "Re", "O", "O", "O", "O", "Al", "O", "Al", "Al", "Al", "N", "O", "O", "N", "N", "Ga", "Ga", "N", "Ga", "Al", "Al", "N", "N", "Al", "N", "N", "N", "N", "Ga", "Ga", "Ga", "Al", "N", "Al", "N", "Al", "N", "Ga", "N", "Ga", "N", "Ga", "N", "Al", "N", "Al", "N", "Al", "N", "Ga", "N", "Ga", "N", "Ga", "N", "Al", "N", "Al", "N", "Al", "N", "Ga", "N", "Ga", "N", "Ga", "N", "Al", "N", "Al", "N", "Al", "N", "Ga", "N", "Ga", "N", "Ga", "N", "Al", "N", "Al", "N", "Al", "N", "Ga", "N", "Ga", "N", "Ga", "N", "Al", "Al", "Al", "N", "N", "N", "N", "N", "Ga", "N", "Ga", "Ga", "Al", "Al", "Al", "N", "N", "N", "O", "O", "Ga", "N", "Ga", "Al", "O", "O", "Al", "O", "O", "O", "Re", "Re", "O", "O", "O", "O", "O", "Re", "Re", "O", "O", "O", "O", "O", "O", "Re", "Re", "O", "O", "O", "O", "O", "O", "Re", "Re", "O", "O", "O", "O", "O", "O"], "cartesian_positions_angstrom": [[-6.328, 2.963, -16.445], [-1.569, 0.505, -16.353], [-5.638, 4.528, -15.644], [-0.773, 2.087, -15.565], [-8.023, 3.465, -15.333], [-3.154, 0.598, -15.276], [-5.518, 1.891, -15.105], [-0.196, 3.582, -14.602], [-4.77, 0.342, -14.369], [-4.199, 3.767, -13.77], [-1.489, 3.05, -13.428], [-9.23, 4.891, -13.261], [-6.063, 0.394, -13.016], [-3.109, 2.72, -12.996], [-3.501, 1.025, -12.814], [-9.413, 5.008, -11.506], [-6.27, 5.082, -11.351], [-3.208, 0.096, -11.318], [-3.161, 3.318, -11.228], [-9.402, 3.265, -11.062], [-6.303, 3.291, -11.122], [-1.534, 0.609, -10.536], [-7.877, 0.577, -10.522], [-7.846, 2.492, -10.407], [-1.589, 2.553, -10.428], [-4.767, 0.621, -10.361], [-4.704, 2.558, -10.388], [-1.559, 5.109, -8.674], [-7.87, 5.093, -8.659], [-7.854, 3.198, -8.611], [-1.571, 3.214, -8.611], [-4.731, 5.109, -8.585], [-4.724, 3.219, -8.574], [-9.434, 0.583, -7.742], [-3.128, 0.588, -7.727], [-6.316, 0.582, -7.708], [-9.436, 2.548, -7.717], [-3.139, 2.552, -7.706], [-6.294, 2.543, -7.693], [-6.298, 0.008, -5.898], [-6.292, 3.214, -5.884], [-3.139, 0.011, -5.907], [-3.144, 3.215, -5.891], [-9.436, 0.01, -5.915], [-9.435, 3.211, -5.899], [-7.864, 2.55, -4.994], [-7.864, 0.584, -4.994], [-4.718, 2.55, -4.994], [-4.718, 0.584, -4.994], [-1.573, 2.55, -4.994], [-1.573, 0.584, -4.994], [-4.718, 0.012, -3.178], [-4.718, 3.217, -3.178], [-1.573, 0.012, -3.178], [-1.573, 3.217, -3.178], [-7.864, 0.012, -3.178], [-7.864, 3.217, -3.178], [-6.291, 2.55, -2.27], [-6.291, 0.584, -2.27], [-3.145, 2.55, -2.27], [-3.145, 0.584, -2.27], [-9.436, 2.55, -2.27], [-9.436, 0.584, -2.27], [-3.145, 0.012, -0.454], [-3.145, 3.217, -0.454], [-9.436, 0.012, -0.454], [-9.436, 3.217, -0.454], [-6.291, 0.012, -0.454], [-6.291, 3.217, -0.454], [-4.718, 2.55, 0.454], [-4.718, 0.584, 0.454], [-1.573, 2.55, 0.454], [-1.573, 0.584, 0.454], [-7.864, 2.55, 0.454], [-7.864, 0.584, 0.454], [-1.573, 0.012, 2.27], [-1.573, 3.217, 2.27], [-7.864, 0.012, 2.27], [-7.864, 3.217, 2.27], [-4.718, 0.012, 2.27], [-4.718, 3.217, 2.27], [-3.145, 2.55, 3.178], [-3.145, 0.584, 3.178], [-9.436, 2.55, 3.178], [-9.436, 0.584, 3.178], [-6.291, 2.55, 3.178], [-6.291, 0.584, 3.178], [-9.436, 0.012, 4.994], [-9.436, 3.217, 4.994], [-6.291, 0.012, 4.994], [-6.291, 3.217, 4.994], [-3.145, 0.012, 4.994], [-3.145, 3.217, 4.994], [-1.576, 2.556, 5.91], [-1.576, 0.591, 5.904], [-7.864, 2.552, 5.894], [-7.859, 0.591, 5.888], [-4.715, 2.554, 5.902], [-4.717, 0.591, 5.898], [-7.846, 5.108, 7.687], [-4.715, 5.115, 7.705], [-1.585, 5.117, 7.715], [-7.869, 3.214, 7.713], [-4.71, 3.22, 7.722], [-1.582, 3.221, 7.743], [-9.424, 0.592, 8.566], [-6.279, 0.585, 8.611], [-6.291, 2.549, 8.608], [-3.158, 0.608, 8.629], [-0.004, 2.545, 8.629], [-3.151, 2.569, 8.672], [-9.364, 5.075, 10.323], [-6.273, 5.094, 10.425], [-3.205, 5.135, 10.428], [-6.314, 3.212, 10.42], [-9.411, 3.178, 10.467], [-3.2, 3.222, 10.504], [-7.859, 0.623, 11.063], [-1.524, 0.067, 11.063], [-7.858, 2.535, 11.329], [-4.757, 0.612, 11.388], [-4.766, 2.542, 11.386], [-1.583, 3.312, 11.455], [-1.578, 2.315, 12.848], [-5.019, 3.337, 13.036], [-4.473, 5.017, 13.178], [-7.763, 2.989, 13.079], [-2.788, 0.024, 13.432], [-5.579, 0.25, 14.575], [-6.652, 3.708, 14.368], [-1.879, 1.407, 14.445], [-1.017, 0.194, 15.398], [-8.064, 4.125, 15.416], [-3.396, 1.739, 15.288], [-5.768, 2.776, 15.587], [-0.907, 2.694, 15.286], [-0.149, 3.907, 16.508], [-4.937, 1.338, 16.514], [-1.74, 3.714, 17.495], [-6.49, 1.063, 17.425], [-8.739, 2.569, 17.429], [-4.046, -0.115, 17.21], [-8.899, 0.032, 17.721], [-4.138, 2.434, 17.734], [-7.994, 1.369, 18.654], [-3.259, 3.871, 18.575], [-0.063, 1.569, 19.718], [-4.793, 4.103, 19.648], [-7.196, 0.201, 19.832], [-2.47, 2.769, 19.873], [-7.065, 2.735, 19.478], [-2.442, 0.236, 19.422], [-6.294, 3.912, 20.769], [-1.647, 1.316, 20.731], [-7.884, 3.704, 21.789], [-3.165, 1.138, 21.856], [-5.487, 2.509, 21.627], [-0.858, -0.167, 21.527], [-5.552, -0.02, 21.997], [-0.848, 2.392, 22.048]]}}], "notes_on_the_results": {"notes": ["in its cell the two crystals have mixed, so the interface isn't abrupt: the barrier there is that of the mixed layer found, and not of the contact's own crystal and face, and the interface energy includes the heat of that reaction, as far as this thin cell and short search let it go", "the search could add or remove atoms at the chemical potentials given, as if from a reservoir, and the interface energy includes what that gained; had the two crystals been their only source, with pure elements left over or the alloy's proportions shifted, the same cells would give 0.38 J/m², or less if those elements reacted in turn"]}, "run_times": ["structure search with the learned potential PET-MAD (160 atoms): 799 s on 16 vCPUs (AMD EPYC).", "r²SCAN relaxation in our DFT code (160 atoms): 307 s on 16 vCPUs (Intel Xeon).", "r²SCAN single point in our DFT code (160 atoms): 560 s on 16 vCPUs (Intel Xeon)."]}